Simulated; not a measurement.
{"formula": "BeS", "space_group": "P6_3mc", "property": "dielectric response", "method": {"name": "r²SCAN perturbation theory, at 0 K", "program": "dft", "known_error": "In our tests against measurements, in r²SCAN, electronic permittivities of main-group and closed-shell compounds were typically 4% too high (65 crystals), and static ones under 20 were 4% off (85, mostly measured at room temperature)."}, "notes": ["The indices and the reflectance, at normal incidence, hold well below the gap and above the vibrations, and the polarisability is by Clausius and Mossotti's relation. A single permittivity is a mean over directions, and the single index and the reflectance follow from the mean electronic permittivity. The principal indices are listed lowest first, and the birefringence is their spread.", "Tensors have x along a and y in the plane of a and b, and a Born tensor is that of the atom at its site's listed position, with a row for each direction of the field.", "The listed frequencies are harmonic, at Γ and transverse, with each degenerate set given once. Stability away from Γ wasn't calculated.", "The static permittivity is for a cell that keeps its shape, so it leaves out any part from a piezoelectric strain.", "The remaining notes are on the crystal's structure and ground state.", "The gap in r²SCAN is typically 20 to 30% too narrow, by our tests."], "structure": {"cell": {"a": 3.434, "c": 5.661}, "sites": [["Be", "2b", "1/3", "2/3", 0], ["S", "2b", "1/3", "2/3", 0.374]], "relaxed_in": "r²SCAN", "starting_structure": "a calculated one from the Alexandria database"}, "values": {"static_permittivity": 7.02, "electronic_permittivity": 4.94, "ionic_permittivity": 2.08, "refractive_index": 2.22, "principal_refractive_indices": [2.216, 2.216, 2.239], "birefringence": 0.023, "reflectance_below_the_gap": 0.144, "electronic_polarisability_Å3_per_formula_unit": 3.92, "static_permittivity_tensor": [[6.89, 0, 0], [0, 6.89, 0], [0, 0, 7.29]], "electronic_permittivity_tensor": [[4.91, 0, 0], [0, 4.91, 0], [0, 0, 5.01]], "born_charges_e": [{"site": "Be", "mean": 1.65, "tensor": [[1.62, 0, 0], [0, 1.62, 0], [0, 0, 1.71]]}, {"site": "S", "mean": -1.65, "tensor": [[-1.62, 0, 0], [0, -1.62, 0], [0, 0, -1.71]]}], "infrared_active_frequencies_cm-1": [556, 566], "permittivity_that_each_adds": [0.76, 1.32], "other_optical_frequencies_cm-1": [167, 380, 531, 609], "highest_polar_longitudinal_frequency_cm-1": 671}, "ground_state": {"method": "r²SCAN", "program": "dft", "energy_above_hull_meV_per_atom": 8, "magnetic_order": "none"}, "notes_on_the_results": {"notes": ["Of the 2.08 that the ions add to the mean permittivity, 1.32 comes from the vibration at 566 cm⁻¹ (kinetic energy 78% Be and 22% S) and 0.76 from that at 556 cm⁻¹ (78% Be and 22% S). The polar vibrations' mean frequency, weighted by what each adds and taken over inverse squares, is 562 cm⁻¹.", "The lowest optical vibration's kinetic energy is 81% S and 19% Be, and the highest one's 100% Be.", "The remaining notes are on the crystal's structure and ground state.", "The crystal lies 8 meV per atom above another structure of this formula, a measured one (COD 9008836) in space group F-43m."]}, "run_times": {"this_property": ["r²SCAN DFPT Γ-point phonons, permittivity and Born charges with their ground state (4 atoms, 196 k-points, further k-points of its own for the field's response): 13 s on 4 vCPUs (Intel Xeon)."]}}